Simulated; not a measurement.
{"formula": "MgNiO2", "space_group": "P4/mmm", "property": "phonon spectrum", "method": {"name": "harmonic phonons by finite displacements in r²SCAN+U", "program": "The DFT code for the forces and phonopy 4.13 for the interpolation, with our own scripts for the force constants and sums", "known_error": "In our tests of r²SCAN on magnetic insulators, mostly with a U, the highest optical frequency at Γ, without any longitudinal shift, was typically 1% from the measured one and at worst 35% (17 crystals), and the entropy, which lacks the spins' part, up to 22% too low (4)."}, "notes": ["The force constants are from frozen waves at 14 distinct wavevectors, on a superlattice that is at least 11 Å across.", "Its magnetic state has less symmetry than its space group, as has any distortion that comes with it, which can split modes, and where it makes two kinds of one named point, the softer is listed.", "The LO–TO splitting is from Born charges and ε∞ found by perturbation theory with PBEsol+U, on the crystal as relaxed in PBEsol+U, with a U of 6.2 eV on Ni, so the longitudinal modes and the highest frequency are less sure than the rest.", "The optical frequencies at Γ are without the shift of the longitudinal modes.", "The sums over the modes are given whether or not the crystal survives to each temperature, and leave out anharmonicity, thermal expansion and the spins' part.", "An instability between the calculated wavevectors could be missed, as could a weak one to a uniform strain.", "The Debye temperature is that of a Debye spectrum with the same mean frequency, and can lie far from the usual one, which rests on the sound waves.", "The dispersion's lines are in the reciprocal axes of the conventional cell, and run from Γ up to the wave that doubles the primitive cell. A point with * is interpolated, which is least sure for the lowest branches, and can make a real mode imaginary. At ζ = 0 the longitudinal modes have their shift for that direction. The moments make some equivalent directions unlike. Each line is only one of those, and its indices don't say which.", "The remaining notes are on the crystal's structure and ground state.", "In our tests on oxides of divalent Mn or Ni, the gap in r²SCAN with a U was mostly too narrow, by up to 1.8 eV.", "r²SCAN+U can choose the wrong magnetic order, or give one to a crystal that really has none."], "structure": {"cell": {"a": 2.963, "c": 4.182}, "sites": [["Mg", "1a", 0, 0, 0], ["Ni", "1d", 0.5, 0.5, 0.5], ["O", "1b", 0, 0, 0.5], ["O", "1c", 0.5, 0.5, 0]], "relaxed_in": "r²SCAN+U (U = 2.4 eV on Ni)", "starting_structure": "a calculated one from the Open Quantum Materials Database"}, "values": {"has_imaginary_modes": false, "highest_frequency_cm-1": 642, "optical_frequencies_at_gamma_cm-1": [228, 229, 333, 398, 404, 428, 447, 449, 523], "highest_longitudinal_frequency_at_gamma_cm-1": 642, "frequencies_at_zone_boundary_cm-1": {"Z": [149, 149, 190, 191, 245, 342, 407, 415, 428, 428, 523, 607], "M": [190, 206, 213, 264, 375, 376, 439, 441, 441, 476, 523, 523], "X": [201, 214, 270, 285, 286, 365, 374, 422, 448, 466, 542, 568], "R": [209, 226, 239, 275, 358, 360, 361, 372, 409, 480, 558, 573], "A": [237, 244, 244, 337, 373, 374, 453, 454, 456, 467, 500, 501]}, "dispersion_cm-1": {"(ζ, 0, 0)": {"ζ = 0": [0, 0, 0, 228, 229, 333, 398, 428, 447, 448, 523, 627], "ζ = 1/8*": [63, 67, 112, 233, 262, 330, 392, 428, 439, 463, 517, 625], "ζ = 1/4*": [125, 130, 202, 247, 319, 334, 380, 418, 430, 492, 502, 615], "ζ = 3/8*": [178, 186, 263, 263, 300, 369, 390, 398, 438, 481, 518, 593], "ζ = 1/2": [201, 214, 270, 285, 286, 365, 374, 422, 448, 466, 542, 568]}, "(ζ, ζ, 0)": {"ζ = 0": [0, 0, 0, 228, 229, 333, 401, 428, 446, 449, 523, 626], "ζ = 1/8*": [92, 92, 152, 261, 267, 326, 404, 428, 451, 458, 512, 611], "ζ = 1/4": [160, 162, 241, 302, 318, 342, 415, 435, 453, 485, 489, 566], "ζ = 3/8*": [191, 197, 231, 273, 360, 382, 432, 442, 450, 475, 512, 524], "ζ = 1/2": [190, 206, 213, 264, 375, 376, 439, 441, 441, 476, 523, 523]}, "(0, 0, ζ)": {"ζ = 0": [0, 0, 0, 228, 229, 336, 398, 404, 447, 449, 523, 642], "ζ = 1/8*": [52, 53, 83, 224, 225, 341, 399, 405, 445, 447, 521, 638], "ζ = 1/4*": [98, 98, 159, 214, 215, 348, 402, 408, 439, 441, 519, 628], "ζ = 3/8*": [133, 133, 200, 200, 219, 348, 405, 412, 432, 433, 520, 615], "ζ = 1/2": [149, 149, 190, 191, 245, 342, 407, 415, 428, 428, 523, 607]}}, "density_of_states": {"bin_width_cm-1": 40, "percent_of_modes": [0, 0, 1, 3, 6, 15, 5, 5, 7, 15, 16, 9, 4, 8, 4, 2]}, "mean_frequency_cm-1": 365, "mean_frequency_by_element_cm-1": {"Mg": 347, "Ni": 234, "O": 439}, "debye_temperature_of_the_mean_frequency_K": 700, "widest_gap_cm-1": 0, "zero_point_energy_meV_per_atom": 67.8, "vibrational_free_energy_meV_per_atom": {"50 K": 68, "100 K": 67, "200 K": 62, "298 K": 49, "600 K": -26, "1000 K": -182}, "vibrational_entropy_J_per_K_mol_atoms": {"50 K": 0.3, "100 K": 2.2, "200 K": 9.0, "298 K": 15.8, "600 K": 30.9, "1000 K": 43.1}, "isochoric_heat_capacity_J_per_K_mol_atoms": {"50 K": 0.9, "100 K": 5.5, "200 K": 14.6, "298 K": 19.2, "600 K": 23.3, "1000 K": 24.3}, "isochoric_specific_heat_at_298_K_J_per_g_K": 0.666, "mean_on_site_force_constant_N_per_m": {"Mg": 185, "Ni": 211, "O": 191}, "rms_displacement_along_one_axis_at_298_K_Å": {"Mg": 0.063, "Ni": 0.058, "O": 0.064}, "rms_displacement_along_one_axis_at_0_K_Å": {"Mg": 0.047, "Ni": 0.037, "O": 0.051}, "rms_displacement_by_axis_at_298_K_Å": {"Mg": {"c": 0.064, "perpendicular to c": 0.063}, "Ni": {"c": 0.057, "perpendicular to c": 0.058}, "O": {"c": 0.064, "perpendicular to c": 0.064}}}, "ground_state": {"method": "r²SCAN+U", "program": "dft", "energy_above_hull_meV_per_atom": 0, "magnetic_order": "antiferromagnetic"}, "notes_on_the_results": {"notes": ["The zone's boundary is listed only where a wave doubles the cell. The softest mode there has 87% of its kinetic energy on Ni and 13% on O, and moves the atoms mostly perpendicular to c. Ni moves furthest.", "The spectrum has no gap wider than 6 cm⁻¹.", "The forces are those of its calculated antiferromagnetic order at 0 K."]}, "run_times": {"this_property": ["r²SCAN+U single point, 35 runs (spin-polarised): from 7 s (8 atoms, 128 k-points) to 30 s (16 atoms, 64 k-points) on 4 vCPUs (AMD EPYC), summing to 9.6 min.", "r²SCAN+U single point, 14 runs (32 atoms, 32 k-points, spin-polarised): 12 to 17 s each on 16 vCPUs (AMD EPYC), summing to 3.5 min.", "PBEsol+U single point, 2 runs (8 atoms, spin-polarised): 7 s (120 k-points) and 9 s (540 k-points) on 4 vCPUs.", "PBEsol+U relaxation (8 atoms, 120 k-points, spin-polarised, 5 steps): 5 s on 16 vCPUs (AMD EPYC).", "PBEsol+U single point with band energies, 2 runs (8 atoms, 540 k-points, spin-polarised): 9 s (bands at 143 k-points) and 11 s (bands at 39 k-points) on 4 vCPUs.", "PBEsol+U DFPT permittivity and Born charges with their ground state (8 atoms, 120 k-points, 480-point k-mesh for the field's response in a reduced basis, 800-point k-mesh for the sum of the electric susceptibility, spin-polarised): 2.1 min on 4 vCPUs (AMD EPYC).", "phonopy, phonon spectrum and thermal properties from given force constants (4 atoms): 2 s on 4 vCPUs (Intel Xeon).", "phonopy, phonon density of states from given force constants (4 atoms): 2 s on 4 vCPUs (Intel Xeon).", "phonopy, phonon dispersion from given force constants (4 atoms): 2 s on 4 vCPUs (Intel Xeon).", "Together these used 1.8 vCPU-hours."]}}